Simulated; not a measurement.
{"formula": "SmAlO3", "space_group": "Pnma", "property": "relaxed structure and ground state", "method": {"name": "revPBE+D3", "program": "our DFT code", "in_general": "The crystal is relaxed with density functional theory in our DFT code, a plane-wave PAW code, using revPBE+D3, with spin. That is revPBE, a GGA functional, with the D3(BJ) correction for dispersion forces. DFT starts from a learned potential's guess (PET-MAD or PET-OMat) where that lies near the starting structure, and from the starting structure too where the guess goes far. A few collinear magnetic orders are tried wherever a moment survives, and the relaxation keeps the starting symmetry unless such an order lowers it. All this is at 0 K, for perfectly ordered crystals, without zero-point energy, spin–orbit coupling or a Hubbard U.", "caveats": ["Holding 4f in the core can leave false steps in formation energy against La and Lu, which keep it in the valence. We haven't measured them in revPBE+D3. A frozen 4f shell overstates the lanthanides' contraction. In our r²SCAN tests against measured cells, insulators' volumes were typically 2% too large with Pr or Nd and 1 to 2% too small with Dy to Tm, against 0.5% too large with Y, La or Lu.", "Our PAW files hold the 4f electrons of Sm in the core, as those of a trivalent ion, so its 4f moments and levels are left out unless a method treats that shell by name."]}, "notes": ["Sm is calculated as trivalent, with its 4f electrons held in the core, so their moment and levels are left out. Its PAW file is pslibrary's, regenerated by Quantum ESPRESSO 7.5's atomic code with an added f projector that was set by agreement with VASP.", "Holding 4f in the core can leave false steps in formation energy against La and Lu, which keep it in the valence. We haven't measured them in revPBE+D3. A frozen 4f shell overstates the lanthanides' contraction. In our r²SCAN tests against measured cells, insulators' volumes were typically 2% too large with Pr or Nd and 1 to 2% too small with Dy to Tm, against 0.5% too large with Y, La or Lu."], "values": {"volume_Å3_per_atom": 10.51, "density_g_per_cm3": 7.12, "formation_energy_eV_per_atom": -3.292, "band_gap_eV": 4.81, "least_direct_gap_eV": 4.81, "magnetic_order_without_4f_moments": "none"}, "structure": {"cell": {"a": 5.306, "b": 7.486, "c": 5.29}, "sites": [["Sm", "4c", 0.032, 0.25, 0.4921], ["Al", "4a", 0, 0, 0], ["O", "4c", 0.4888, 0.25, 0.5704], ["O", "8d", 0.2206, 0.5376, 0.7213]], "relaxed_in": "revPBE+D3", "starting_structure": "a measured one from the Crystallography Open Database", "before_relaxation": {"space_group": "Pnma", "cell": {"a": 5.29, "b": 7.474, "c": 5.291}, "sites": [["Sm", "4c", 0.024, 0.25, 0.495], ["Al", "4a", 0, 0, 0], ["O", "4c", 0.4903, 0.25, 0.5644], ["O", "8d", 0.223, 0.5335, 0.7234]]}}, "measured": ["Measured at an unlisted temperature: a = 5.290 Å, b = 7.474 Å and c = 5.291 Å (Marezio et al., Journal of Solid State Chemistry 4, 11, 1972; COD 1524853). The relaxed volume is 0.4% larger. In the measured cell, the relaxed fractional coordinates put every atom within 0.05 Å of its measured place."], "notes_on_the_results": {"notes": ["Relaxed SmAlO₃: space group Pnma, 20 atoms in the primitive cell, 10.51 Å³ per atom, 7.12 g/cm³", "Neighbours: Sm has 10 O at 2.33 to 2.98 Å [2 more O at 3.11 Å]. Al has 6 O (2 at 1.90 and 4 at 1.91 Å) [AlO₆ octahedron]. O1 has 2 Al at 1.91 Å (157° apart) and 4 Sm (2 at 2.33 to 2.46 and 2 at 2.91 to 2.98 Å). O2 has 2 Al at 1.90 and 1.91 Å (159° apart) and 3 Sm (1 at 2.37, 1 at 2.51 and 1 at 2.67 Å). The shortest Sm–Al distance is 3.11 Å, Sm–Sm 3.69 Å and Al–Al 3.74 Å.", "Formation energy: −3.292 eV per atom, from rhombohedral Sm (space group R-3m), fcc Al (space group Fm-3m) and O₂ molecules.", "Magnetism: no moments survive from a start with parallel spins. Sm's 4f moment is left out, since its 4f electrons are held in the core.", "Band gap (revPBE+D3): 4.81 eV, direct, at Γ."]}, "run_times": {"this_calculation": ["The learned potential PET-OMat, first guess at the structure, which DFT may not use (20 atoms): 14 s on 4 vCPUs (AMD EPYC).", "Our DFT code, revPBE+D3 single point, 2 runs (20 atoms): 6 s (200 k-points) and 8 s (54 k-points, spin-polarised) on 4 vCPUs (AMD EPYC).", "Our DFT code, revPBE+D3 relaxation (20 atoms, 54 k-points, 7 steps): 21 s on 4 vCPUs (AMD EPYC).", "Our DFT code, revPBE+D3 single point with band energies, 2 runs (20 atoms, 54 k-points): 5 s (bands at 15 k-points) and 11 s (bands at 72 k-points) on 4 vCPUs (AMD EPYC).", "s-dftd3, D3 dispersion energies at several volumes (20 atoms): 1 s on 4 vCPUs (Intel Xeon).", "Together these used 4.4 vCPU-minutes."]}}